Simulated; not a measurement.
{"formula": "C12H13BF2O4", "space_group": "P-1", "property": "band gap", "method": {"name": "HSE06, without phonons or spin–orbit coupling, but for the values that name the coupling", "program": "dft", "known_error": ""}, "notes": ["HSE06's band edges were sought on its k-mesh, at points where the ground state's bands lie at or near their edges, and where its own levels pointed to a narrower gap. So a place that symmetry doesn't fix is usually taken from those bands, and is only rough.", "Coordinates of k are in the reciprocal axes of the conventional cell."], "structure": {"cell": {"a": 6.678, "b": 8.466, "c": 11.406, "alpha": 82.01, "beta": 80.63, "gamma": 65.34}, "sites": [["C", "2i", -0.0044, 0.2271, 0.093], ["C", "2i", 0.0203, 0.3432, 0.1597], ["C", "2i", 0.1417, 0.1682, 0.9923], ["C", "2i", 0.2121, 0.1871, 0.4825], ["C", "2i", 0.1907, 0.4012, 0.123], ["C", "2i", 0.2527, 0.3236, 0.5336], ["C", "2i", 0.282, 0.656, 0.6969], ["C", "2i", 0.315, 0.2225, 0.9554], ["C", "2i", 0.3354, 0.341, 0.0226], ["C", "2i", 0.3682, 0.0206, 0.3129], ["C", "2i", 0.4707, 0.0349, 0.784], ["C", "2i", 0.4724, 0.1584, 0.8509], ["H", "2i", 0.0454, 0.2356, 0.4568], ["H", "2i", 0.137, 0.8166, 0.8807], ["H", "2i", 0.1166, 0.0812, 0.9408], ["H", "2i", 0.1458, 0.3577, 0.6173], ["H", "2i", 0.2416, 0.0695, 0.5425], ["H", "2i", 0.2116, 0.798, 0.6806], ["H", "2i", 0.2049, 0.4931, 0.1753], ["H", "2i", 0.2168, 0.4404, 0.4724], ["H", "2i", 0.3607, 0.5955, 0.614], ["H", "2i", 0.3478, -0.0188, 0.8031], ["H", "2i", 0.4049, 0.6141, 0.7599], ["H", "2i", 0.4247, 0.2761, 0.5517], ["H", "2i", 0.4691, 0.3836, -0.0056], ["B", "2i", 0.2148, 0.8163, 0.2841], ["O", "2i", 0.1106, 0.5955, 0.7398], ["O", "2i", 0.216, 0.9621, 0.3451], ["O", "2i", 0.3769, 0.7764, 0.1766], ["O", "2i", 0.3712, 0.1384, 0.375], ["F", "2i", 0.0046, 0.8678, 0.2524], ["F", "2i", 0.2671, 0.6707, 0.3643]], "relaxed_in": "r²SCAN+rVV10", "starting_structure": "a measured one from the Crystallography Open Database"}, "values": {"band_gap_eV": 3.49, "gap_type": "indirect", "valence_top_at": "zone-boundary point k = (0, 0.5, 0)", "conduction_bottom_at": "zone-boundary point k = (0, 0, 0.5)", "least_direct_gap_eV": 3.52, "least_direct_gap_at": "near k = (−0.08, 0.16, 0.3)", "band_gap_with_spin_orbit_eV": 3.49}, "ground_state": {"method": "r²SCAN+rVV10", "program": "dft", "energy_above_hull_meV_per_atom": 172, "band_gap_eV": 2.82, "magnetic_order": "none"}, "notes_on_the_results": {"notes": ["Spin–orbit coupling doesn't change the gap in r²SCAN on this structure, and so is taken not to change HSE06's.", "The remaining notes are on the crystal's structure and ground state.", "Its volume ends 9% smaller than in the measured structure from which it began. The calculation leaves out thermal and zero-point expansion."]}, "run_times": {"this_property": ["HSE06 single point with band energies (64 atoms, 18 k-points, bands at 7 k-points): 54 s on 32 vCPUs (Intel Xeon).", "r²SCAN single point, 2 runs (64 atoms): 5 s (18 k-points) and 29 s (80 k-points) on 16 vCPUs.", "r²SCAN single point with band energies, 3 runs (64 atoms, 18 k-points): from 15 s (bands at 15 k-points) to 36 s (bands at 52 k-points) on 16 vCPUs (Intel Xeon), summing to 73 s.", "r²SCAN+SOC single point with band energies (64 atoms, 18 k-points, with a search for the band edges over many further k-points): 57 s on 16 vCPUs (Intel Xeon).", "Together these used 73 vCPU-minutes.", "Of these, the runs added for a study of the band edges with spin–orbit coupling (methods run: r²SCAN, r²SCAN+SOC) used 44 vCPU-minutes.", "A calculation may also rest on runs that weren't added for it."]}}